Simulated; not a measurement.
{"formula": "Bi6SnSe10", "space_group": "R-3m", "property": "a calculation that gave no result", "of": {"calculation": "the electrons' response", "settings": {"functional": "hse06"}}, "method": {"name": "the electrons' response in HSE06, for the crystal as relaxed in r²SCAN+rVV10", "program": "dft"}, "notes": ["The remaining notes are on the crystal's structure and ground state.", "Without spin–orbit coupling, the gap in r²SCAN+rVV10 of a compound of Pb, Bi or Po can be far wider than the real one, as it is in PbTe and Bi₂Te₃.", "With spin–orbit coupling a gap in r²SCAN+rVV10 is usually too narrow, so it needn't be nearer the real one than the gap without."], "structure": {"cell": {"a": 4.154, "c": 98.286}, "sites": [["Bi", "6c", 0, 0, 0.2359], ["Bi", "6c", 0, 0, 0.2956], ["Bi", "6c", 0, 0, 0.4701], ["Sn", "3a", 0, 0, 0], ["Se", "6c", 0, 0, 0.0534], ["Se", "6c", 0, 0, 0.1171], ["Se", "6c", 0, 0, 0.1808], ["Se", "6c", 0, 0, 0.3512], ["Se", "6c", 0, 0, 0.415]], "relaxed_in": "r²SCAN+rVV10", "starting_structure": "a guess, made by putting other elements into another crystal's structure, and relaxing or resizing it with learned potentials"}, "ground_state": {"method": "r²SCAN+rVV10", "program": "dft", "energy_above_hull_meV_per_atom": 4, "magnetic_order": "none"}, "notes_on_the_results": {"notes": ["It was stopped before it finished."]}, "run_times": {"this_calculation": ["HSE06 single point (17 atoms, 49 k-points): 62 s on 16 vCPUs (Intel Xeon).", "HSE06 DFPT permittivity and Born charges with their ground state, unfinished (17 atoms, 49 k-points): 10 h on 32 vCPUs (Intel Xeon).", "Together these used 320 vCPU-hours."]}}